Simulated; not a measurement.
{"formula": "Dy2Mn12P7", "space_group": "P-6", "property": "magnetic ground state among collinear orders", "method": {"name": "r²SCAN", "program": "our DFT code", "known_error": "On metals of V to Ni other than oxides and halides in our tests, it told rightly whether a magnet has a net moment or is an antiferromagnet in 82 of 96, made strong magnets' net moments 14% too large on average, and gave moments to 13 of 22 that have no magnetic order. Its competing phases and elements may have used any of our builds. Put on one zero, their energies agreed within 0.13 meV per atom in nine of ten, but about one magnetic run in fifty ended in another state."}, "notes": ["The moments are spins alone, and a site's is that within a sphere whose radius is about 0.4 of its atom's shortest bond.", "A label such as Mn1 counts that element's sites, in the structure's order.", "Dy is calculated as trivalent, with its 4f electrons held in the core, so their moment and levels are left out. Its PAW file is pslibrary's, regenerated with an added f projector that was set by agreement with VASP.", "Plain r²SCAN's moments in the antiferromagnetic metals that we tested were about right where the measured ones are large, but 1 to 2 μB too high where those are about 2 μB or less. Plain r²SCAN also gives moments, small or large, to many metals that have no magnetic order.", "r²SCAN's large moments on Mn made several metals' volumes over 5% too large in our tests."], "caution": "Some of these results are doubtful; see the notes after them.", "structure": {"cell": {"a": 9.639, "c": 3.673}, "sites": [["Dy", "1a", 0, 0, 0], ["Dy", "1d", "1/3", "2/3", 0.5], ["Mn", "3j", 0.0986, 0.3821, 0], ["Mn", "3j", 0.3917, 0.2178, 0], ["Mn", "3k", 0.0511, 0.7645, 0.5], ["Mn", "3k", 0.5356, 0.1046, 0.5], ["P", "1e", "2/3", "1/3", 0], ["P", "3j", 0.0833, 0.6209, 0], ["P", "3k", 0.2485, 0.0445, 0.5]], "relaxed_in": "r²SCAN", "starting_structure": "a calculated one from the Materials Project"}, "values": {"magnetic_order_without_4f_moments": "antiferromagnetic", "kind_of_order_is_decided_in_this_method": true, "net_moment_without_4f_moments_μB_per_formula_unit": 0.0, "site_moments_without_4f_moments_μB": {"Mn1": [3.06, -3.06, 3.01, -3.01], "Mn2": [2.84, -2.84, 2.8, -2.8], "Mn3": [2.9, -2.9, 2.83, -2.83], "Mn4": [3.73, -3.73, 3.68, -3.68], "P1": [0.05, -0.05]}, "list_of_orders": [{"order": "the ground state's order (spins opposed in none of the Mn2–Mn3 pairs at 2.65 Å, 1/3 of the Mn1–Mn3 pairs at 2.68 Å, all of the Mn1–Mn2 pairs at 2.68 Å and all of the Mn3–Mn4 pairs at 2.78 Å)", "energy_meV_per_magnetic_atom": -117}, {"order": "spins opposed in none of the Mn2–Mn3 pairs at 2.65 Å, none of the Mn1–Mn3 pairs at 2.68 Å, 2/3 of the Mn1–Mn2 pairs at 2.68 Å and all of the Mn3–Mn4 pairs at 2.78 Å", "energy_meV_per_magnetic_atom": -112}, {"order": "spins opposed in none of the Mn2–Mn3 pairs at 2.65 Å, all of the Mn1–Mn3 pairs at 2.68 Å, all of the Mn1–Mn2 pairs at 2.68 Å and all of the Mn3–Mn4 pairs at 2.78 Å", "energy_meV_per_magnetic_atom": -83}, {"order": "spins opposed in all of the Mn2–Mn3 pairs at 2.65 Å, none of the Mn1–Mn3 pairs at 2.68 Å, all of the Mn1–Mn2 pairs at 2.68 Å and none of the Mn3–Mn4 pairs at 2.78 Å", "energy_meV_per_magnetic_atom": -34}, {"order": "parallel spins", "energy_meV_per_magnetic_atom": 0}]}, "ground_state": {"method": "r²SCAN", "program": "our DFT code", "energy_above_hull_meV_per_atom": 0}, "notes_on_the_results": {"notes": ["By their coarse meshes of k-points, the list's energies can be several meV off.", "Spins are parallel out to 2.66 Å, and opposed in 1/3 of the Mn1–Mn3 pairs at 2.68 Å and in all of the Mn1–Mn2 pairs at 2.68 Å.", "This is the lowest state found from 97 collinear starts. The list's distances and energies, per Mn, are from rougher runs with fewer k-points, on one structure close to the final one. With the two compared states relaxed and with the full k-points, this state lies 81 meV per Mn below parallel spins. The list leaves out further states, from −61 up.", "By our own fit to the orders' energies, the couplings compete. So a non-collinear order, which this search leaves out, is likely to be lower.", "In its magnetic order, a distortion strains the crystal by up to 0.3% and shifts atoms by up to 0.04 Å, which is averaged out in the structure that is given."]}}